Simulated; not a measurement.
{"formula": "C4H18B2P2", "space_group": "P2_1/c", "property": "orbital make-up of the electronic states", "method": {"name": "r²SCAN+rVV10, with Löwdin's projections of the states", "program": "our DFT code", "known_error": "In our tests on 61 crystals, our DFT code and VASP agreed within 0.05 eV on a centre and 1 point on a share nine times in ten, but another choice of orbitals often changes a share by 10 to 60% of itself, and typically moves a centre by 0.1 eV, or by 0.3 for an early metal's d and 0.7 for a metal's p."}, "notes": ["Our DFT code projects the states on free atoms' orbitals, made orthogonal by Löwdin's method, and our own script averages over energy, so counts and shares are approximate.", "A shell's centre is the mean energy of the middle 80% of its filled states, over all its element's atoms, and its marks are the means around their 10% and 90% points. Its count includes its share of the bonds, so a formally empty shell has one too.", "Energies are from the valence-band top, and states are counted down to −12 eV, or −17 for C 2p, B 2p and P 3p. A shell may have gaps between its marks, so its centre is a mean and needn't be a level. Weight in a distant band can pull a mark far out, and the centre too.", "The shares of the highest filled and the lowest empty state are means over any states that are degenerate with them. Those within 0.3 eV can differ, since a flatter band nearby can outweigh that state.", "The rest of the states lies in shells that aren't named, such as most elements' outer s, or in no orbital, as between the atoms.", "The remaining notes are on the crystal's structure and ground state.", "In a crystal of molecules, the gap in r²SCAN+rVV10 was typically 35 to 45% narrower than by G₀W₀ in our tests."], "values": {"filled_shells": {"C 2p": {"electrons_per_atom": 3.6, "centre_eV": -3.87, "lower_mark_eV": -5.9, "upper_mark_eV": -1.9}, "H 1s": {"electrons_per_atom": 0.8, "centre_eV": -3.7, "lower_mark_eV": -9.8, "upper_mark_eV": -0.7}, "B 2p": {"electrons_per_atom": 2.8, "centre_eV": -1.0, "lower_mark_eV": -3.4, "upper_mark_eV": -0.3}, "P 3p": {"electrons_per_atom": 2.8, "centre_eV": null, "lower_mark_eV": null, "upper_mark_eV": -0.4}}, "shares_within_0.3_eV_of_the_valence_band_top_percent": {"B 2p": 37, "P 3p": 32, "H 1s": 25, "C 2p": 4, "the rest": 2}, "shares_within_0.3_eV_of_the_conduction_band_bottom_percent": {"P 3p": 37, "H 1s": 19, "C 2p": 8, "B 2p": 4, "the rest": 31}, "shares_of_the_highest_filled_state_percent": {"B 2p": 36, "P 3p": 33, "H 1s": 26, "C 2p": 4, "the rest": 2}, "shares_of_the_lowest_empty_state_percent": {"P 3p": 33, "H 1s": 21, "C 2p": 11, "B 2p": 2, "the rest": 32}}, "structure": {"cell": {"a": 6.254, "b": 7.477, "c": 11.593, "beta": 118.87}, "sites": [["C", "4e", 0.1522, 0.0219, 0.2954], ["C", "4e", 0.2802, 0.2276, 0.5317], ["H", "4e", 0.039, 0.5595, 0.8228], ["H", "4e", 0.0416, 0.1309, 0.232], ["H", "4e", 0.1627, 0.137, 0.5494], ["H", "4e", 0.22, 0.5583, 0.7412], ["H", "4e", 0.1737, 0.1577, 0.9748], ["H", "4e", 0.2308, 0.6756, 0.491], ["H", "4e", 0.3031, 0.677, 0.1525], ["H", "4e", 0.427, 0.2239, 0.1252], ["H", "4e", 0.5221, 0.6156, 0.6657], ["B", "4e", 0.3856, 0.7326, 0.5963], ["P", "4e", 0.407, 0.1177, 0.4398]], "relaxed_in": "r²SCAN+rVV10", "starting_structure": "a measured one from the Crystallography Open Database"}, "ground_state": {"method": "r²SCAN+rVV10", "program": "our DFT code", "energy_above_hull_meV_per_atom": 86, "magnetic_order": "none"}, "notes_on_the_results": {"notes": ["Part of P 3p lies far down, among the s bands, which pull its lower mark down to −10.5 eV, and can pull its centre too, which comes out at −3.83 eV, so neither is given as a value.", "The remaining notes are on the crystal's structure and ground state.", "Its volume ends 6% smaller than in the measured structure from which it began. The calculation leaves out thermal and zero-point expansion."]}, "run_times": {"this_property": ["Our DFT code, r²SCAN+rVV10 single point with density of states (52 atoms, 48 k-points, 432-point k-mesh for the density of states): 57 s on 16 vCPUs (AMD EPYC)."]}}